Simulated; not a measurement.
{"formula": "LaPd2PtSi", "space_group": "P4mm", "property": "plasma frequency and Fermi velocity", "method": {"name": "r²SCAN", "program": "The DFT code and BoltzTraP2 26.3.1", "known_error": "In our tests on 28 metals, its plasma frequencies missed the measured ones by 13% in the median and were mostly too high, most of all in the magnets Fe and FeSn, at 1.7 and 2.6 times the measured."}, "notes": ["BoltzTraP2 interpolated the bands from 205 irreducible k-points. The sums over the Fermi surface are at 300 K, without spin–orbit coupling. The plasma frequency is Drude's, unscreened. All electrons are taken to have one mean free path λ, which isn't calculated. Correlations that make electrons heavier are left out."], "values": {"plasma_frequency_eV": 4.32, "rms_fermi_velocity_1e5_m_per_s": 5.08, "resistivity_times_mean_free_path_1e-16_ohm_m2": 15.2, "lowest_plasma_frequency_eV": 3.58, "highest_plasma_frequency_eV": 5.49, "resistivity_times_mean_free_path_along_best_axis_1e-16_ohm_m2": 9.73, "resistivity_times_mean_free_path_along_worst_axis_1e-16_ohm_m2": 21.3}, "structure": {"cell": {"a": 4.18, "c": 5.397}, "sites": [["La", "1a", 0, 0, 0], ["Pd", "2c", 0.5, 0, 0.4922], ["Pt", "1b", 0.5, 0.5, 0.1414], ["Si", "1b", 0.5, 0.5, 0.7086]], "relaxed_in": "r²SCAN", "starting_structure": "a calculated one, made by putting other elements into a structure from the Materials Project or the Crystallography Open Database and relaxing it with the learned potential PET-OMat"}, "ground_state": {"method": "r²SCAN", "program": "dft", "energy_above_hull_meV_per_atom": 0, "magnetic_order": "none"}, "notes_on_the_results": {"notes": ["The plasma frequency is 3.58 eV in the ab plane and 5.49 along c, with a root mean square of 4.32. On their own k-mesh, these sums have 0.52 states per eV and atom at the Fermi level.", "The resistivity times λ is 21.3 × 10⁻¹⁶ Ω m² in the ab plane and 9.73 along c, with a harmonic mean of 15.2."]}, "run_times": {"this_property": ["r²SCAN single point with band energies, 3 runs (5 atoms, 490 k-points): from 15 s (bands at 90 k-points) to 32 s (bands at 320 k-points) on 4 vCPUs (AMD EPYC), summing to 64 s.", "BoltzTraP2, band interpolation and Boltzmann transport, 2 runs (5 atoms, 3 bands): 7 s (205 irreducible k-points) and 8 s (90 irreducible k-points) on 4 vCPUs (AMD EPYC).", "Together these used 5.3 vCPU-minutes."]}}